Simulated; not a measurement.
{"formula": "ScWMn", "space_group": "Imma", "property": "altermagnetism and spin splitting", "method": {"name": "r²SCAN", "program": "dft", "known_error": "Its classing of a given order agreed with a second analysis for all 137 antiferromagnets in our tests, so it is as sure as the calculated order and structure."}, "notes": ["The values leave out spin–orbit coupling.", "The remaining notes are on the crystal's structure and ground state.", "r²SCAN can give a metal moments that are too large, or that the real one lacks, and can choose the wrong order."], "values": {"is_altermagnet": false, "largest_spin_moment_within_a_sphere_μB": 2.59, "best_other_order_less_best_altermagnet_meV_per_magnetic_atom": -136}, "structure": {"cell": {"a": 5.307, "b": 5.144, "c": 7.414}, "sites": [["Sc", "4e", 0, 0.25, 0.6249], ["W", "4a", 0, 0, 0], ["Mn", "4c", 0.25, 0.25, 0.25]], "relaxed_in": "r²SCAN", "starting_structure": "a calculated one from the Alexandria database"}, "ground_state": {"method": "r²SCAN", "program": "dft", "energy_above_hull_meV_per_atom": 115, "magnetic_order": "antiferromagnetic"}, "notes_on_the_results": {"notes": ["In the calculated order, spins are parallel out to 2.65 Å, and opposed in all of the Mn–Mn pairs at 4.51 Å and in none at 5.14 Å. The real crystal's pattern can be another.", "It isn't an altermagnet, since a translation takes one spin's atoms to the other's, which makes the two spins' bands the same at every k-point. Of the orders that were searched, the best altermagnet lies 136 meV per Mn higher. That compares the best order of each sort on the structure and k-points of the search's rougher runs, and so leaves out what each gains by relaxing."]}}